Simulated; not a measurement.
{"formula": "HfCrMn", "space_group": "Imma", "property": "magnetocrystalline anisotropy and orbital moments", "method": {"name": "r²SCAN with spin–orbit coupling, in the projected form, by second variation, summed by tetrahedra, without the spins' canting", "program": "dft", "known_error": "On 20 ferromagnetic metals in our tests, given their measured structures and orders, it had the measured easy direction for 16 and the anisotropy constant within a factor of two for 10, but another order can reverse its sign. r²SCAN has no unique form for spins that can tilt. On 60 random magnets with small cells, in the DFT code but with smearing, older PAW data and coarser k-meshes, the spin–orbit part in its multicollinear form, which we trust less, differed from the projected form's by a median of 21%, and had the other sign for 6."}, "notes": ["In the calculated order, spins are opposed in all of the Cr–Mn pairs at 2.54 Å and in none of the Mn–Mn pairs at 2.58 Å. The real crystal's pattern can be another.", "With so heavy an element, second variation can be a third off a self-consistent result.", "The anisotropy is for 0 K, and includes the dipolar energy. We haven't tested the orbital moments against measurements.", "The remaining notes are on the crystal's structure and ground state.", "r²SCAN puts the magnetic metals Cr, Fe and Co too low in energy beside many of their compounds, so one that has been made can seem unstable, most of all where that element is among its competing phases.", "r²SCAN can give a metal moments that are too large, or that the real one lacks, and can choose the wrong order.", "r²SCAN's large moments on Cr made several metals' volumes over 5% too large in our tests."], "structure": {"cell": {"a": 5.276, "b": 5.169, "c": 6.977}, "sites": [["Hf", "4e", 0, 0.25, 0.6254], ["Cr", "4c", 0.25, 0.25, 0.25], ["Mn", "4a", 0, 0, 0]], "relaxed_in": "r²SCAN", "starting_structure": "a calculated one from the Open Quantum Materials Database"}, "values": {"anisotropy_constant_MJ_per_m3": 4.99, "anisotropy_energy_meV_per_magnetic_atom": 0.74, "easy_axis": "a", "hard_axis": "b", "direction_is_clear_of_the_k_point_error": true, "orbital_moments_μB": {"spins along a": {"Hf": 0.011, "Cr": -0.065, "Mn": -0.006}, "spins along c": {"Hf": -0.003, "Cr": -0.051, "Mn": -0.005}}}, "ground_state": {"method": "r²SCAN", "program": "dft", "energy_above_hull_meV_per_atom": 38, "magnetic_order": "ferrimagnetic"}, "notes_on_the_results": {"notes": ["Spin–orbit coupling is added to the collinear state by second variation. In r²SCAN the spin moments within atomic spheres are Hf 0.08, Cr 2.56, Mn −2.87 μB. The magnetic atoms are taken to be those of Cr and Mn.", "The easiest direction is a. Spins along c cost 0.74 meV per magnetic atom more, and along b, the hardest, 1.35. The barrier between the first two is K = 4.99 MJ/m³, to within about 0.21 from the k-points and how they are summed.", "In meV per magnetic atom, the energy along c less that along a is made of +0.66 from spin–orbit coupling in second variation with smearing, +0.04 from removing the smearing and +0.05 from the dipolar fields between the atoms (without a sample's shape). Half the change in each element's spin–orbit energy is Hf +0.60, Cr −0.02, Mn +0.06. That splits what two elements cause together equally between them, and would add up to the first part if second order were exact.", "Orbital moments are means over a site's atoms, projected on orthogonalised (Löwdin) atomic orbitals, in second variation, and positive where parallel to the atom's spin.", "The dipolar part is summed over the spin density of the run without spin–orbit coupling. It leaves out each atom's field on itself, taking an atom to be all the points that lie nearest to it.", "In its projected form, r²SCAN sees the spin density only along the direction that is being tested, so a tilt of the spins away from that direction has no exchange field. Symmetry lets the spins cant when they lie along some of these directions. The projected form leaves out the energy of that canting, which can exceed the whole anisotropy, and reverse its sign.", "The finest k-mesh has 3,456 points. The directions' energies are summed on it by tetrahedra, which have no smearing but converge more slowly with the k-mesh. The density, the spin and orbital moments and the elements' shares have a Gaussian smearing of 0.1 eV. The PAW data and the cutoff, of 528 eV, are the defaults of the DFT code."]}, "run_times": {"this_property": ["r²SCAN single point (6 atoms, 432 k-points, spin-polarised): 28 s on 4 vCPUs (Intel Xeon).", "NumPy and SciPy, dipolar sum over the spin density: 3 s on 4 vCPUs (Intel Xeon).", "r²SCAN single point with force-theorem magnetic anisotropy, continued from the converged state (6 atoms, 432 k-points, 3,456-point k-mesh for the non-self-consistent bands, spin-polarised): 3.8 min on 4 vCPUs (Intel Xeon).", "Together these used 17 vCPU-minutes."]}}